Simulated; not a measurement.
{"formula": "Fe2Ni6Au", "space_group": "C2/m", "property": "relaxed structure and formation energy", "method": {"name": "r²SCAN", "program": "dft", "known_error": "On magnetic metals in our tests, it missed measured formation enthalpies by 0.08 eV per atom and volumes by 2% on average. Its competing phases and elements may have used any of our builds. Put on one zero, their energies agreed within 0.13 meV per atom in nine of ten, but about one magnetic run in fifty ended in another state."}, "notes": ["A learned potential took the relaxation's first steps, and DFT finished it. No distortion of lower symmetry was looked for, except any that an order of spins or orbitals brings, so the crystal may be unstable against one.", "The values with spin–orbit coupling rest on a further run, with no atom moved and the spins started along c. All the others leave it out.", "The hull is built from a list of measured and predicted phases of these elements, in the same method. Most of those were relaxed by a learned potential and then loosely by DFT, which in a few left the potential's cell as it was.", "In our tests the cohesive energies of 22 transition metals missed by 0.4 eV per atom on average, and a compound carries its elements' errors in proportion.", "The states at the Fermi level are averaged over about 0.1 eV.", "A label such as Ni1 counts that element's sites, in the structure's order.", "The formation energy is relative to ferromagnetic bcc Fe, ferromagnetic fcc Ni and fcc Au.", "Our list of phases has no other structure of this formula, so none was compared.", "r²SCAN puts the magnetic metals Cr, Fe and Co too low in energy beside many of their compounds, so one that has been made can seem unstable, most of all where that element is among its competing phases. In our tests, the formation energies of CoSb, Co₂P, Zr₂Co, HfCo₂, FeGe, FeSi and Cr₃Si lay about 0.1 to 0.2 eV per atom above measured ones, but those of Pt's alloys with Cr or Fe (CrPt₃, FePt, FePt₃ and Fe₃Pt) lay about as far below.", "r²SCAN can give a metal moments that are too large, or that the real one lacks, and can choose the wrong order."], "values": {"formation_energy_eV_per_atom": -0.022, "energy_above_hull_meV_per_atom": 93, "cohesive_energy_eV_per_atom": 4.54, "band_gap_eV": 0.0, "states_at_fermi_level_per_eV_per_atom": 0.75, "unenhanced_sommerfeld_coefficient_mJ_per_K2_per_mol_of_atoms": 1.76, "density_g_per_cm3": 10.48, "volume_Å3_per_atom": 11.63, "magnetic_order": "ferromagnetic", "kind_of_order_is_decided_in_this_method": true, "net_moment_μB_per_formula_unit": 10.23, "formation_energy_with_spin_orbit_eV_per_atom": -0.031, "band_gap_with_spin_orbit_eV": 0.0, "states_at_fermi_level_with_spin_orbit_per_eV_per_atom": 0.76, "dimensions_of_bonding": 3, "is_polar": false, "nearest_neighbours_Å": {"Ni–Ni": 2.41, "Fe–Ni": 2.43, "Ni–Au": 2.57}, "neighbours": {"Fe": "10 Ni at 2.43 to 2.75 Å and 2 Au at 2.65 Å [cuboctahedron]", "Ni1": "8 Ni at 2.41 to 2.54 Å, 3 Fe (1 at 2.46 and 2 at 2.56 Å) and 1 Au at 2.62 Å [cuboctahedron]", "Ni2": "3 Fe (1 at 2.43 and 2 at 2.48 Å) and 9 Ni at 2.48 to 2.53 Å [cuboctahedron]", "Ni3": "5 Ni (1 at 2.48, 2 at 2.54 and 2 at 2.69 Å), 4 Fe (2 at 2.48, 1 at 2.62 and 1 at 2.75 Å) and 3 Au at 2.57 Å [cuboctahedron]", "Au": "8 Ni (6 at 2.57 and 2 at 2.62 Å) and 4 Fe at 2.65 Å [cuboctahedron]"}, "shortest_distances_of_other_pairs_Å": {"Fe–Fe": 3.59, "Au–Au": 3.59}, "lowest_mixture_of_other_formulas": [{"formula": "FeNi3", "space_group": "Pm-3m", "share_of_atoms": 0.889, "formation_energy_eV_per_atom": -0.13, "structure_is_from": "the Materials Project"}, {"formula": "Au", "share_of_atoms": 0.111}], "energy_above_that_mixture_meV_per_atom": 93}, "structure": {"cell": {"a": 7.995, "b": 3.592, "c": 7.65, "beta": 107.65}, "sites": [["Fe", "4i", 0.3196, 0, 0.762], ["Ni", "4i", 0.0037, 0, 0.344], ["Ni", "4i", 0.3358, 0, 0.4496], ["Ni", "4i", 0.3365, 0, 0.126], ["Au", "2a", 0, 0, 0]], "relaxed_in": "r²SCAN", "before_relaxation": {"source": "a calculated one from the Alexandria database", "space_group": "C2/m", "cell": {"a": 8.084, "b": 3.612, "c": 7.726, "beta": 107.96}, "sites": [["Fe", "4i", 0.3193, 0, 0.7605], ["Ni", "4i", 0.0039, 0, 0.343], ["Ni", "4i", 0.3354, 0, 0.4482], ["Ni", "4i", 0.3361, 0, 0.1254], ["Au", "2a", 0, 0, 0]]}}, "run_times": {"relaxation_and_ground_state": ["The learned potential PET-OMat, first guess at the structure, which DFT may not use (9 atoms): 8 s on 4 vCPUs (Intel Xeon).", "r²SCAN single point, 2 runs (9 atoms): 15 s (98 k-points, spin-polarised) and 37 s (480 k-points, light settings) on 4 vCPUs (Intel Xeon).", "r²SCAN single point, 18 runs (spin-polarised): from 16 s (9 atoms, 512 k-points, light settings) to 3.3 min (36 atoms, 180 k-points, light settings) on 16 vCPUs (Intel Xeon), summing to 18 min.", "r²SCAN relaxation, 4 runs (spin-polarised): from 30 s (9 atoms, 384 k-points, 5 steps) to 1.8 min (18 atoms, 192 k-points, 5 steps) on 16 vCPUs (Intel Xeon), summing to 4.5 min.", "r²SCAN single point with band energies, 2 runs (9 atoms, 960 k-points, bands at 273 k-points, spin-polarised): 48 to 87 s each on 16 vCPUs (Intel Xeon).", "r²SCAN single point with density of states (9 atoms, 192 k-points, 1,536-point k-mesh for the density of states, spin-polarised): 48 s on 16 vCPUs (Intel Xeon).", "r²SCAN+SOC single point with density of states (9 atoms, 192 k-points, 1,536-point k-mesh for the density of states): 60 s on 16 vCPUs (Intel Xeon).", "Together these used 7.2 vCPU-hours."]}}